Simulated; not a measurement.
{"formula": "LaPdHg", "space_group": "P-62m", "property": "phonon-limited electrical resistivity", "method": {"name": "Harmonic phonons and their coupling to the electrons by linear response in r²SCAN, without spin–orbit coupling, and then the Boltzmann equation, whose result our own script scales to the converged plasma energy", "program": "dft", "known_error": "In our tests it gave 0.35 to 1.6 times the measured resistivities of 37 compounds, and typically 0.85 times."}, "notes": ["The mesh of phonons stands for a supercell 12 Å wide. The electrons' smearing of 0.4 eV, with which the phonons were calculated, can hide a weak charge-density wave. For the sums over the Fermi surface, the phonons and their coupling were interpolated onto a much denser mesh.", "The resistivity that is given without an axis is the inverse of the conductivity's mean over directions, the mean free path is a mean too, and the plasma energy a root mean square.", "Spin fluctuations are left out, and if they are strong here they would add to the resistivity. Spin–orbit coupling is left out, which may matter with Hg.", "In our tests on 20 superconductors, λ in r²SCAN was typically 1.5 times the value inferred from experiment."], "caution": "Some of these results are doubtful; see the notes after them.", "structure": {"cell": {"a": 7.821, "c": 4.04}, "sites": [["La", "3f", 0.4013, 0, 0], ["Pd", "1a", 0, 0, 0], ["Pd", "2d", "1/3", "2/3", 0.5], ["Hg", "3g", 0.7413, 0, 0.5]], "relaxed_in": "r²SCAN", "starting_structure": "a calculated one from the Materials Project"}, "values": {"resistivity_300K_microohm_cm": 50, "resistivity_by_axis_300K_microohm_cm": {"a": 66, "c": 34}, "resistivity_rise_300K_percent_per_K": 0.34, "resistivity_77K_microohm_cm": 11, "resistivity_of_8nm_wire_along_best_of_three_axes_300K_microohm_cm": 41, "current_weighted_mean_free_path_300K_nm": 3.9, "drude_lifetime_300K_fs": 8.2, "electronic_thermal_conductivity_by_wiedemann_franz_300K_W_per_m_K": 15, "plasma_energy_eV": 3.5, "plasma_energy_by_axis_eV": {"a": 3.0, "c": 4.3}, "root_mean_square_fermi_speed_1e6_m_per_s": 0.39, "states_of_both_spins_at_fermi_level_per_eV_per_atom": 0.71, "electron_phonon_coupling_lambda": 0.53, "transport_electron_phonon_coupling": 0.53, "phonon_energy_below_which_half_of_the_transport_coupling_lies_meV": 9.4, "phonon_energy_below_which_half_of_the_resistivity_at_77K_lies_meV": 8.7}, "ground_state": {"method": "r²SCAN", "program": "dft", "energy_above_hull_meV_per_atom": 0, "magnetic_order": "none"}, "notes_on_the_results": {"notes": ["In μΩ cm, the resistivity is 1207 times the transport coupling, λ_tr, over the square of the plasma energy in eV, times 0.99 for how fully 300 K excites the phonons, and times 0.95 for the rest: the current favours the states that scatter least, and the bands change within kT of the Fermi level. The rise with temperature and the value at 77 K are by Ziman's formula, which at 77 K lay 10 to 80% above the full Boltzmann equation in our tests.", "The wire is a square one along c, the best of three directions at right angles, whose walls scatter every electron diffusely. Wires in other directions may differ: in our two tests on cubic metals, they gave up to 7% more in NiAl, and about twice as much in ReO₃.", "The mean free path isn't scaled to the converged plasma energy, and its convergence with the mesh for the Fermi surface wasn't checked. With an eighth of the points on the mesh for the Fermi surface, the resistivity comes out within 1%, and the wire's differs by under 1%. The full mesh's density of states is within 3% of the converged one. The phonons' own mesh wasn't refined. At q = (0, 0, 0.5) and q = (0.5, 0, 0.5) in the reciprocal axes of the cell that is given, where a distortion would double the primitive cell, the phonons are merely interpolated, so an instability there could be missed.", "The remaining notes are on the crystal's structure and ground state.", "Learned potentials relaxed some other structures of this formula and put them higher, and DFT didn't calculate them, so one may still be lower."]}, "run_times": {"this_property": ["r²SCAN single point, 2 runs (9 atoms): 13 s (54 k-points) and 62 s (588 k-points) on 4 vCPUs.", "r²SCAN relaxation (9 atoms, 225 k-points, 2 steps): 29 s on 4 vCPUs (Intel Xeon).", "r²SCAN DFPT electron–phonon coupling with its ground state, Boltzmann resistivity and Eliashberg equations (9 atoms, 324 k-points, 12-point q-mesh, 6,144-point fine k- and q-mesh): 21 min on 60 vCPUs (Intel Xeon).", "Together these used 21 vCPU-hours."]}}